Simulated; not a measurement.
{"formula": "K3USb3Se8", "space_group": "R-3m", "property": "Mössbauer parameters", "of": {"nucleus": "121Sb"}, "method": {"name": "r²SCAN+rVV10", "program": "dft", "known_error": "In our tests its isomer shifts missed 16 measured ones by 0.5 mm/s on average, and its quadrupole couplings missed 83 measured ones of various elements, three of them Sb's, by 10% in the median."}, "notes": ["The parameters are for atoms at rest. Velocities are for the γ ray of 37.13 keV. The coupling is eQVzz, for the ground level's tabulated quadrupole moment Q of −543 mb (Stone, IAEA, INDC(NDS)-0833, 2021).", "The hyperfine field rests on the calculated magnetic order, leaves out its orbital and dipolar parts, and isn't given as a value. At Sb in Pd₂MnSb it was 15% too large (Phys. Rev. C 13, OSTI 7362589).", "The isomer shift is against InSb, from the density at the nucleus by a straight line that is fitted to the measured shifts of 16 sites. In our tests that line put InSb itself at +0.47 mm/s, and not at zero. How well it ranks similar crystals hasn't been tested.", "Spin–orbit coupling is left out, which can move the gradients at and beside U and Sb. In our tests it moved some heavy elements' by next to nothing, and Bi's in Bi₂Se₃ by over half.", "The gradients are those of the magnetic state, whose order, uneven filling of the orbitals or slight distortion can give a site a gradient or an asymmetry that the structure's symmetry forbids.", "Where the asymmetry is near 1, the signs and Vzz's axis say little.", "A range runs over a site's atoms, which the magnetic state makes differ.", "The remaining notes are on the crystal's structure and ground state.", "A partly filled 5f shell has several states in r²SCAN, and a calculation can end in one that is up to 0.1 eV per atom above the lowest, with another gap and another ranking of the magnetic orders.", "The ground state's moments on uranium are the spins alone, without the orbital moments that spin–orbit coupling brings. The real moments on uranium, and their order, may be quite different, or they may vanish.", "r²SCAN puts the filled 5f levels of uranium too high and the empty ones too low, so the real gap may be much wider than r²SCAN's.", "The ground state's band edges weren't searched for again with spin–orbit coupling, so its gap with that may be too wide. The ground state's two gaps alone don't show whether spin–orbit coupling has inverted the bands.", "With spin–orbit coupling a gap in r²SCAN+rVV10 is usually too narrow, unless the bands are inverted, so it needn't be nearer the real one than the gap without.", "r²SCAN+rVV10 can choose the wrong magnetic order, or give one to a crystal that really has none."], "caution": "The crystal's structure or ground state is in some doubt; see the notes after the results.", "structure": {"cell": {"a": 8.324, "c": 23.041}, "sites": [["K", "9d", 0.5, 0, 0.5], ["U", "3a", 0, 0, 0], ["Sb", "9e", 0.5, 0, 0], ["Se", "6c", 0, 0, 0.2632], ["Se", "18h", 0.1651, 0.8349, 0.0681]], "relaxed_in": "r²SCAN+rVV10", "starting_structure": "a calculated one from the Alexandria database"}, "values": {"sites": {"Sb": {"isomer_shift_mm_per_s": {"from": -8.33, "to": -8.3}, "quadrupole_coupling_mm_per_s": {"from": -1.44, "to": -1.16}, "Vzz_1e21_V_per_m2": {"from": 2.65, "to": 3.28}, "asymmetry": {"from": 0.7, "to": 0.88}, "Vzz_axis": "at right angles to c", "contact_hyperfine_field_T": null}}}, "ground_state": {"method": "r²SCAN+rVV10", "program": "dft", "energy_above_hull_meV_per_atom": 23, "magnetic_order": "antiferromagnetic"}, "notes_on_the_results": {"notes": ["At Sb the calculation gives a contact hyperfine field of size 0.0 to 6.8 T.", "By Löwdin's projections, Sb's valence shell holds 1.95 s and 2.33 p electrons, of which the p orbital along the axis of Vzz holds 0.75 electrons, and the two across it 0.79 each on average. These counts move charge from anions to cations, so they compare only between sites with like neighbours, and to about 0.03 electron. In our tests an imbalance of under 0.2 electron followed the gradient poorly. In a few test crystals an s electron was worth about −19 mm/s of shift, and a p electron +1.", "The remaining notes are on the crystal's structure and ground state.", "In its magnetic order, a distortion strains the crystal by up to 0.3%, which is averaged out in the structure that is given."]}, "run_times": {"this_property": ["r²SCAN+rVV10 single point with electric field gradients (30 atoms, 48 k-points, spin-polarised): 15 min on 32 vCPUs (Intel Xeon).", "r²SCAN+rVV10 single point (30 atoms, 48 k-points, spin-polarised): 15 min on 32 vCPUs (Intel Xeon).", "Together these used 16 vCPU-hours."]}}